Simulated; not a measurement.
{"film": "amorphous WO₃", "guest": "Pt", "charge": "+2", "method": "Plane-wave PAW DFT in our DFT code, at Γ, in fixed periodic cells with one added atom of the guest. Many starts were proposed by a learned potential, and r²SCAN found every structure here, with a cutoff of 330 eV, coarse grids and a held total spin. Energies are single points at those structures, with a free spin and the program's search for lower electronic states, in r²SCAN, r²SCAN+rVV10 and PBEsol at 570 eV, and in HSE06 and DD-PBE0 at 510 eV. (The cutoffs are smooth, and the program's warnings quote their upper ends, 10% higher.) Another method may prefer another site, spin or path than r²SCAN's. DD-PBE0 is PBE0 with 1/ε∞ of exact exchange, here 0.29. A full shell with a wide gap was tested for a magnetic state only in r²SCAN. There is no spin–orbit coupling, and no thermal or zero-point term. A cell's highest filled and lowest empty Kohn–Sham levels are given where they lie at the guest, shifted for its images, which can put them outside the gap.", "cells": "The film is modelled by 6 periodic cells, with no surface, which were chosen from 7 for a low energy and a wide gap. First the learned potential PET-MAD-S 1.6 quenched them from the melt at a median rate of about 70 K/ps, with springs to keep hot anions from pairing. r²SCAN, in an earlier build of our DFT code, then aged each by keeping whichever of over 100 local disturbances lowered it, and r²SCAN+rVV10 relaxed it to zero stress. The cells that are wide enough to use are open ones, with large voids and many terminal O. This record uses 2 of them.", "check_against_measurements": "This film and charge haven't been checked. In the method's main check, which it missed, singly charged ions' barriers in SiO₂ and As₂Se₃ were about a quarter too low. Six looser comparisons were from 56% too low to 31% too high, and four disputed or doubtful measurements were missed by factors of 2 to 9.", "known_errors": "Cells' barriers scatter by a median 21% of their mean. A missed chain leaves a barrier too high, and a missed site too low. Searched twice as hard from another seed, 11 barriers under 2.8 eV moved by a mean of 7% (37% at worst). Higher ones are usually too high: 11 moved by a mean of 12% (39% at worst), mostly downwards. The RPA, at r²SCAN's structures, differed from 113 full shells' barriers by a mean of 4%, and VASP's r²SCAN from 14 barriers by 1%. In cells four times as large, 9 barriers at charge +1 moved by a mean of 1.4%, and 3 other saddles weren't found again. Real films have rarer and deeper traps, and other defects, than a few small cells do.", "film_alone": {"atoms_in_a_cell": {"O": 81, "W": 27}, "density_g_per_cm3": 5.0, "gap_at_Γ_eV": {"r²SCAN": 2.71, "r²SCAN+rVV10": 2.71, "PBEsol": 2.35, "HSE06": 3.7, "DD-PBE0": 4.81}}, "definitions": "A cell's barrier is the highest top on the lowest chain of hops found that takes the guest from its lowest site to a site at least 10 Å away, and counts from the lowest site. The search, in r²SCAN, pulled the guest from the low sites in many directions, ran elastic bands between some of them, converged the saddles that mattered, and relaxed to both sides of each. The other methods were run only at the first site and r²SCAN's one or two highest tops, so they can miss their own highest. It's that atom's own barrier, with no field and no other defect. The charge is the whole cell's, and the barrier has no correction for its images. The film's strain energy is that of its atoms as they stand, with the guest taken away, over the untouched film. Its lasting change compares the last site with the first, each emptied and relaxed. Two of the film's atoms count as bonded up to 0.33 Å over their covalent radii's sum, unless both are Si, Ge, B or P and they share two or more N, O or C neighbours. A bond is listed as broken or made only if their distance also changes by over 0.5 Å, and a metal's contacts with metals, Si or Ge aren't listed.", "this_charge's_mean_energy_over_the_stablest_at_mid-gap_eV": {"r²SCAN": 0.0, "HSE06": 0.15}, "mean_barrier_eV": {"r²SCAN": 3.3, "r²SCAN+rVV10": 3.2, "PBEsol": 3.31, "HSE06": 3.61, "DD-PBE0": 3.67}, "methods_spread_percent_of_r²SCAN's": 14, "methods_agree_on_the_cells'_order": false, "rates": {"about": "log₁₀ of the rate a second of such a move, from each method's mean barrier, with an assumed prefactor of 10¹³ a second, no field, and the film and the charge unchanged. An error of 0.2 eV is 1.5 powers of ten at 400 °C.", "100 °C": {"r²SCAN": -31.6, "r²SCAN+rVV10": -30.2, "PBEsol": -31.7, "HSE06": -35.8, "DD-PBE0": -36.6, "r²SCAN's_slowest_and_fastest_cells": [-33.1, -30.0]}, "400 °C": {"r²SCAN": -11.7, "r²SCAN+rVV10": -11.0, "PBEsol": -11.8, "HSE06": -14.0, "DD-PBE0": -14.5, "r²SCAN's_slowest_and_fastest_cells": [-12.6, -10.8]}}, "by_cell": {"cell 1": {"search": "17 paths that a learned potential proposed, 466 pulls and 22 bands met 403 sites and 75 converged saddles, in 32,644 force calls, of which the last 4,739 gained little or nothing. It had gone on from a lower site that was found after it first ended.", "barrier_eV": {"r²SCAN": 3.18, "r²SCAN+rVV10": 2.87, "PBEsol": 3.08, "HSE06": 3.81, "DD-PBE0": 3.84}, "r²SCAN": {"lowest_site": {"film's_bonds_changed": {"broken": {"W–O": 6}, "made": {"W–O": 6}}, "neighbours_Å": "O 1.95, O 1.96, O 1.99, O 1.99", "guest's_Bader_charge_e": 1.22, "cell's_moment_μB": 0, "highest_filled_level": {"over_the_film's_valence_edge_eV": 0.76, "share_on_the_guest": 0.59}, "film's_strain_energy_eV": 2.16, "atoms_within_3.6_Å_of_the_guest_xyz": "O 1.03 -1.07 1.27; O -1.00 0.95 -1.39; O -1.64 -1.11 0.23; O 1.54 1.25 -0.16; O 1.79 -1.97 -2.04; W 3.22 1.18 0.49"}, "highest_top": {"distance_from_the_lowest_site_Å": 9.6, "film's_bonds_changed_since_then": {"broken": {"W–O": 7}, "made": {"W–O": 7}}, "neighbours_Å": "O 1.92, O 1.92, O 1.96", "guest's_Bader_charge_e": 1.09, "cell's_moment_μB": 0.0, "highest_filled_level": {"over_the_film's_valence_edge_eV": 0.73, "share_on_the_guest": 0.55}, "lowest_empty_level": {"over_the_film's_valence_edge_eV": 1.81, "share_on_the_guest": 0.43}, "film's_strain_energy_eV": 2.29, "atoms_within_3.6_Å_of_the_guest_xyz": "O 0.32 0.71 1.75; O 1.07 -1.13 -1.12; O -0.97 0.56 -1.61; O 1.78 2.15 0.00; W 0.69 2.77 1.40; O -3.30 0.78 0.45; W -1.08 2.01 -2.60; W 2.11 -0.95 -2.57; O -0.62 3.40 0.41; O 2.78 0.65 -2.08"}, "hops": [{"top_eV": 1.01, "neighbours_at_the_top_Å": "O 1.96, O 1.97, O 1.98, O 2.00", "next_site_eV": 0.26, "neighbours_there_Å": "O 1.95, O 1.96, O 1.97, O 2.00", "guest_moves_Å": 1.1, "film's_largest_move_Å": 2.8, "lesser_sites_passed": 2}, {"top_eV": 3.04, "neighbours_at_the_top_Å": "O 1.90, O 1.92, O 2.60", "next_site_eV": 1.07, "neighbours_there_Å": "O 1.97, O 1.98, O 2.02, O 2.04", "guest_moves_Å": 3.0, "film's_largest_move_Å": 2.1, "lesser_sites_passed": 4}, {"top_eV": 3.08, "neighbours_at_the_top_Å": "O 1.88, O 1.88", "next_site_eV": 0.96, "neighbours_there_Å": "O 1.93, O 1.97, O 2.02, O 2.09", "guest_moves_Å": 3.7, "film's_largest_move_Å": 1.4, "lesser_sites_passed": 1}, {"top_eV": 3.16, "neighbours_at_the_top_Å": "O 2.02, O 2.02, O 2.06, O 2.43, O 2.44", "next_site_eV": 2.07, "neighbours_there_Å": "O 2.02, O 2.02, O 2.04, O 2.07", "guest_moves_Å": 2.1, "film's_largest_move_Å": 0.9, "lesser_sites_passed": 2}, {"top_eV": 2.87, "neighbours_at_the_top_Å": "O 1.96, O 1.97, O 2.07", "next_site_eV": 1.74, "neighbours_there_Å": "O 2.00, O 2.01, O 2.01, O 2.01", "guest_moves_Å": 1.4, "film's_largest_move_Å": 1.6, "lesser_sites_passed": 4}, {"top_eV": 3.18, "neighbours_at_the_top_Å": "O 1.92, O 1.92, O 1.96", "next_site_eV": 2.38, "neighbours_there_Å": "O 1.97, O 2.01, O 2.03, O 2.08", "guest_moves_Å": 3.2, "film's_largest_move_Å": 1.5, "lesser_sites_passed": 4}], "film's_bonds_changed_at_the_end": {"broken": {"W–O": 6}, "made": {"W–O": 9}}, "lasting_change_in_the_film_eV": -0.23}}, "cell 2": {"search": "10 paths that a learned potential proposed, 209 pulls and 13 bands met 239 sites and 52 converged saddles, in 15,920 force calls, of which the last 5,691 gained little or nothing.", "barrier_eV": {"r²SCAN": 3.41, "r²SCAN+rVV10": 3.53, "PBEsol": 3.53, "HSE06": 3.41, "DD-PBE0": 3.5}, "r²SCAN": {"lowest_site": {"film's_bonds_changed": {"broken": {"W–O": 2}, "made": {"W–O": 1}}, "neighbours_Å": "O 1.96, O 1.97, O 1.97, O 1.98", "guest's_Bader_charge_e": 1.22, "cell's_moment_μB": 0, "highest_filled_level": {"over_the_film's_valence_edge_eV": 0.75, "share_on_the_guest": 0.53}, "film's_strain_energy_eV": 2.43, "atoms_within_3.6_Å_of_the_guest_xyz": "O -1.55 0.26 1.17; O 1.55 -0.32 -1.16; O -1.01 -0.84 -1.46; O 1.04 0.79 1.49; O 0.03 -2.12 2.22; O 1.86 -2.82 -0.37; W 3.05 -1.23 -0.97; W -2.48 -1.67 -1.99; W -2.17 0.95 2.70"}, "highest_top": {"distance_from_the_lowest_site_Å": 1.5, "film's_bonds_changed_since_then": {"broken": {"W–O": 1}, "made": {"W–O": 2}}, "neighbours_Å": "O 1.88, O 1.92", "guest's_Bader_charge_e": 1.02, "cell's_moment_μB": 0, "highest_filled_level": {"over_the_film's_valence_edge_eV": -0.03, "share_on_the_guest": 0.65}, "lowest_empty_level": {"over_the_film's_valence_edge_eV": 1.32, "share_on_the_guest": 0.6}, "film's_strain_energy_eV": 2.28, "atoms_within_3.6_Å_of_the_guest_xyz": "O 0.93 -1.33 -0.94; O 0.23 -0.41 1.86; O 1.31 2.25 -1.57; W 1.64 0.51 2.62; O 2.97 0.29 1.51; W 2.30 -2.47 -0.51; O -1.60 -2.44 -1.78; O -2.22 -1.53 2.17"}, "hops": [{"top_eV": 3.41, "neighbours_at_the_top_Å": "O 1.88, O 1.92", "next_site_eV": 1.83, "neighbours_there_Å": "O 1.90, O 1.98, O 1.98, O 2.04", "guest_moves_Å": 4.1, "film's_largest_move_Å": 1.9, "lesser_sites_passed": 4}, {"top_eV": 3.34, "top_is": "the highest point of a pull or a band, as no saddle converged", "neighbours_at_the_top_Å": "O 1.91, O 1.94, O 2.05", "next_site_eV": 1.72, "neighbours_there_Å": "O 1.96, O 2.00, O 2.03, O 2.03", "guest_moves_Å": 1.6, "film's_largest_move_Å": 2.2, "lesser_sites_passed": 2}, {"top_eV": 3.27, "neighbours_at_the_top_Å": "O 1.93, O 2.01, O 2.10, O 2.56, O 2.59", "next_site_eV": 2.32, "neighbours_there_Å": "O 1.97, O 1.97, O 2.04, O 2.40", "guest_moves_Å": 1.6, "film's_largest_move_Å": 0.7, "lesser_sites_passed": 1}, {"top_eV": 3.31, "neighbours_at_the_top_Å": "O 1.95, O 2.01, O 2.03", "next_site_eV": 1.42, "neighbours_there_Å": "O 1.98, O 1.99, O 2.09, O 2.11", "guest_moves_Å": 1.8, "film's_largest_move_Å": 2.0}, {"top_eV": 2.7, "neighbours_at_the_top_Å": "O 1.99, O 2.07, O 2.09, O 2.36, O 2.39", "next_site_eV": 0.89, "neighbours_there_Å": "O 1.96, O 1.97, O 2.06, O 2.06", "guest_moves_Å": 2.6, "film's_largest_move_Å": 1.7, "lesser_sites_passed": 2}, {"top_eV": 3.15, "neighbours_at_the_top_Å": "O 1.94, O 1.94, O 2.34", "next_site_eV": 2.75, "neighbours_there_Å": "O 1.93, O 1.97, O 2.06", "guest_moves_Å": 1.8, "film's_largest_move_Å": 1.6, "lesser_sites_passed": 1}], "film's_bonds_changed_at_the_end": {"broken": {"W–O": 5}, "made": {"W–O": 10}}, "lasting_change_in_the_film_eV": -0.5}}}, "run_times": ["further relaxations at one charge, in r²SCAN at the searches' cutoff, in our DFT code, 2 runs (109 atoms): 165 to 177 s each on one H100.", "a stretch of the search for hops, in r²SCAN at the searches' cutoff, in our DFT code, 6 runs (109 atoms): 374 to 1,718 s each on one H100.", "searches for saddles and their ends with a learned potential, and not DFT, 6 runs (109 atoms): 617 to 850 s each on one shared H100.", "saddles from proposed paths, in r²SCAN at the searches' cutoff, in our DFT code, 3 runs (109 atoms): 252 to 388 s each on one H100.", "relaxations of the film with the guest taken out, in r²SCAN at the searches' cutoff, in our DFT code, 3 runs (108 atoms): 371 to 1,009 s each on 4 vCPUs (AMD EPYC 9755).", "single points in r²SCAN, with the search for lower states, in our DFT code, 9 runs (108 to 109 atoms): 162 to 2,180 s each on 8 vCPUs (AMD EPYC 9755).", "single points in r²SCAN, then r²SCAN+rVV10, then PBEsol, with the search for lower states, in our DFT code, 6 runs (109 atoms): 362 to 2,107 s each on 8 vCPUs (AMD EPYC 9755).", "single points in HSE06, then DD-PBE0, with the search for lower states, in our DFT code, 6 runs (109 atoms): 43 to 118 s each on one H100."]}